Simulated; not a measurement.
{"formula": "SnWO4", "space_group": "Pnna", "property": "pair of antisites", "of": {"defect": "Sn and W on each other's sites", "charge": 0}, "method": {"name": "r²SCAN supercell, relaxed in a fixed cell", "program": "dft", "known_error": "It wasn't checked against measurement; in seven tests a larger cell changed it by up to 0.34 eV, and may change it by more where the two atoms aren't neighbours or leave their sites."}, "notes": ["Two nearby atoms of unlike elements, from among Sn and W, were exchanged in a supercell of 96 atoms that repeats every 11.3 Å, and all atoms were relaxed in the fixed cell.", "Only the neutral defect was calculated, though in a crystal with a gap a charged one may cost less.", "The values leave out spin–orbit coupling.", "The remaining notes are on the crystal's structure and ground state.", "The gap in r²SCAN is typically 20 to 30% too narrow, by our tests."], "values": {"energy_to_exchange_two_nearby_atoms_eV": 3.25}, "structure": {"cell": {"a": 5.629, "b": 11.713, "c": 5.017}, "sites": [["Sn", "4c", 0.25, 0, 0.2132], ["W", "4d", 0.6616, 0.25, 0.25], ["O", "8e", 0.0965, 0.1049, 0.8988], ["O", "8e", 0.1311, 0.7036, 0.999]], "relaxed_in": "r²SCAN", "starting_structure": "a measured one from the Crystallography Open Database"}, "ground_state": {"method": "r²SCAN", "program": "dft", "energy_above_hull_meV_per_atom": 2, "magnetic_order": "none"}, "notes_on_the_results": {"notes": ["The cheapest pair is Sn–W (4.01 Å), whose exchange takes 3.25 eV.", "The mean distance to the atoms that were nearest to each site goes from 2.28 to 1.83 Å with W on Sn's site (4 O, which end at 1.71 to 1.95 Å) and from 1.84 to 2.04 Å with Sn on W's site (4 O). The distances that shorten by 0.4 Å or more, to under 3.6 Å, are 1 O–W from 2.37 to 1.71 Å, 1 O–W from 2.37 to 1.95 Å, 1 O–W from 2.87 to 2.12 Å, 1 W–W from 3.74 to 3.26 Å, 2 O–Sn from 2.87 to 2.22 Å, 1 Sn–W from 3.74 to 3.34 Å and 19 more, which may include new bonds. Besides, 1 W, 1 Sn and 2 O move by 0.6 to 2.1 Å.", "The crystal's gap in r²SCAN is 1.54 eV, and the swap leaves 2.0 electrons in it, about 1.1 eV above the valence band (from 0.8 to 1.3 eV in this cell). In so small a cell, the swap's energy can lie 0.5 eV from a lone one's.", "A learned potential (PET-OMat) finds the crystal itself ready to distort, which may be its own error, so DFT started from the undistorted crystal. Other minima weren't looked for, and one may be lower. Also relaxed: Sn–W (3.74 Å), 0.44 eV higher; Sn–W (3.77 Å), 0.53 eV higher."]}, "run_times": {"this_property": ["The learned potential PET-OMat, relaxations of a supercell with an antisite pair (96 atoms, 3 defect positions): 1.7 min on 16 vCPUs (Intel Xeon).", "r²SCAN relaxation in a fixed cell, 4 runs (96 atoms, 6 k-points): from 4.2 min (6 steps) to 28 min (36 steps) on 16 vCPUs (AMD EPYC), summing to 68 min.", "r²SCAN single point, 8 runs (96 atoms): from 1.8 min to 4.7 min (both of those: 6 k-points, spin-polarised) on 16 vCPUs, summing to 23 min.", "r²SCAN single point, 2 runs (24 atoms): 5 s (24 k-points) and 10 s (108 k-points) on 4 vCPUs (AMD EPYC).", "Together these used 25 vCPU-hours.", "Its runs, timed or not, include those on the perfect crystal."]}}